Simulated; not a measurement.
{"series": "Sc(Me-amd)Cp2* + H* → ScCp2* + HMe-amd* (HMe-amd is N,N'-dimethylacetamidine, C4H10N2) (Me-amd is N,N'-dimethylacetamidinate, C4H9N2) (Cp is cyclopentadienyl, C5H5) on Al₃Sc(111)", "what_changes": "the layer that covers the face", "about": "These values are gathered from the members' own records, and the series may have further members that aren't given here. A pair of members is compared in the methods that have both. The methods disagree on it if two put it in opposite orders, each by more than any stated margin, and it's otherwise too close to tell if one is within that margin. Signs are counted likewise. A percentage is null where the mean size is within the margin. Agreement between methods doesn't show that they're right.", "quantities": [{"quantity": "the top above the reactants, in eV", "methods_and_checks": ["Plane-wave PAW DFT. rev-vdW-DF2 made the structures and vibrations, from starts that learned potentials proposed, and r²SCAN+rVV10, optB88-vdW and RPBE are single points on those structures. optB88-vdW is close kin to rev-vdW-DF2, so their agreement shows little. RPBE has no dispersion, so it binds large fragments too weakly, to the slab and to each other. A star marks what is adsorbed. Energies are electronic, with no zero-point energy unless they say so. PET-MAD ran with D3 dispersion. A covered cell keeps its whole layer, and no barrier to getting through that is counted. Against 15 barriers of small molecules on Ru, Rh, Ir and NiAl, derived from measurements (three are those of functionals that match molecular beams, one of them RPBE), the mean absolute error was 0.41 eV (46% of the mean size) in rev-vdW-DF2, 0.50 (55%) in r²SCAN+rVV10, 0.35 (39%) in optB88-vdW and 0.16 (18%) in RPBE. On average rev-vdW-DF2 put the 7 from the gas 0.56 eV (77%) too low, the 5 splittings on the surface 0.29 eV (31%) too low and the 3 recombinations 0.28 eV (22%) too high. In rev-vdW-DF2, 29 differences between them of over 0.2 eV (0.87 on average) were 58% off, and 86% had the right sign. So rev-vdW-DF2 missed our pass mark (0.2 eV and 25%, with differences under 50% off and 85% right in sign). RPBE met it. Trends between faces are barely tested. No measured case had a halogen, a precursor or a large ligand, or was on Mo or a silicide. That check is of clean faces. Among spectators only two values were checked, water's binding among O on Ru and CO's barrier to burning among O on Rh (with 0.44 of a layer, against the measured 0.5), and the mean absolute error was 0.18 eV (20% of the mean size) in rev-vdW-DF2, 0.33 (37%) in r²SCAN+rVV10, 0.18 (21%) in optB88-vdW and 0.27 (30%) in RPBE. These are too few for a pass."], "members": [{"member": "none", "note": "On the lowest proposed path DFT couldn't converge this step's saddle, so the barrier is only an estimate, which may be too high or too low.", "r²SCAN+rVV10": 2.68, "optB88-vdW": 2.58, "RPBE": 2.5}, {"member": "H*, 14 in the cell, or 6.9 a nm²", "note": "On the lowest proposed path DFT couldn't converge this step's saddle, so the barrier is only an estimate, which may be too high or too low. Its own record lists doubts. ", "rev-vdW-DF2": 2.29, "r²SCAN+rVV10": 2.5, "optB88-vdW": 2.37, "RPBE": 2.43}]}]}